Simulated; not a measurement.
{"formula": "Y3Te2S2", "space_group": "C2/m", "property": "relaxed structure and formation energy", "method": {"name": "r²SCAN+rVV10", "program": "dft"}, "notes": ["A learned potential took the relaxation's first steps, and DFT finished it. No distortion of lower symmetry was looked for, except any that an order of spins or orbitals brings, so the crystal may be unstable against one.", "The values with spin–orbit coupling rest on a further run, with no atom moved. All the others leave it out.", "The hull is built from a list of measured and predicted phases of these elements, in the same method. Most of those were relaxed by a learned potential and then loosely by DFT, which in a few left the potential's cell as it was.", "In our tests the cohesive energies of 22 transition metals missed by 0.4 eV per atom on average, and a compound carries its elements' errors in proportion.", "The states at the Fermi level are averaged over about 0.1 eV.", "A label such as Y1 counts that element's sites, in the structure's order.", "The formation energy is relative to hcp Y (ferromagnetic in r²SCAN+rVV10, unlike the real metal; the moments lower that metal by about 40 meV per Y atom), trigonal Te and orthorhombic S₈.", "Our list of phases has no other structure of this formula, so none was compared."], "structure": {"cell": {"a": 13.263, "b": 4.015, "c": 7.329, "beta": 98.06}, "sites": [["Y", "2a", 0, 0, 0], ["Y", "4i", 0.241, 0, 0.7612], ["Te", "4i", 0.1163, 0, 0.3809], ["S", "4i", 0.3704, 0, 0.0972]], "relaxed_in": "r²SCAN+rVV10", "before_relaxation": {"source": "a calculated one from the Alexandria database", "space_group": "C2/m", "cell": {"a": 13.334, "b": 4.036, "c": 7.391, "beta": 98.2}, "sites": [["Y", "2a", 0, 0, 0], ["Y", "4i", 0.2412, 0, 0.7627], ["Te", "4i", 0.1166, 0, 0.3807], ["S", "4i", 0.3705, 0, 0.097]]}}, "values": {"formation_energy_eV_per_atom": -2.026, "energy_above_hull_meV_per_atom": 32, "cohesive_energy_eV_per_atom": 5.48, "band_gap_eV": 0.0, "states_at_fermi_level_per_eV_per_atom": 0.26, "unenhanced_sommerfeld_coefficient_mJ_per_K2_per_mol_of_atoms": 0.6, "density_g_per_cm3": 5.04, "volume_Å3_per_atom": 27.6, "magnetic_order": "none", "formation_energy_with_spin_orbit_eV_per_atom": -2.022, "band_gap_with_spin_orbit_eV": 0.0, "states_at_fermi_level_with_spin_orbit_per_eV_per_atom": 0.26, "dimensions_of_bonding": 3, "is_polar": false, "nearest_neighbours_Å": {"Y–S": 2.78, "Y–Te": 2.99}, "neighbours": {"Y1": "4 S at 2.80 Å and 2 Te at 2.99 Å [YS₄Te₂ octahedron]", "Y2": "3 S (2 at 2.78 and 1 at 2.80 Å) and 3 Te at 3.04 Å [YS₃Te₃ octahedron, angles 83 to 95°]", "Te": "4 Y (1 at 2.99 and 3 at 3.04 Å)", "S": "5 Y (2 at 2.78 and 3 at 2.80 Å)"}, "shortest_distances_of_other_pairs_Å": {"Y–Y": 3.85}, "lowest_mixture_of_other_formulas": [{"formula": "Y5S6", "space_group": "C2/m", "share_of_atoms": 0.524, "formation_energy_eV_per_atom": -2.397, "structure_is_from": "Alexandria"}, {"formula": "Y2Te3", "space_group": "Fddd", "share_of_atoms": 0.476, "formation_energy_eV_per_atom": -1.685, "structure_is_from": "the Materials Project"}], "energy_above_that_mixture_meV_per_atom": 32}, "notes_on_the_results": {"notes": ["Through its 2 Te and 4 S, Y1 shares edges with 8 Y, and corners with 6 Y (Y–S/Te–Y 172 to 178°). Through its 3 Te and 3 S, Y2 shares edges with 9 Y, and corners with 3 Y (Y–S/Te–Y 172 to 178°).", "The relaxed crystal is itself among the listed phases, one from Alexandria.", "No lower state came from starting with parallel spins."], "on_the_method": {"known_error": "On compounds with a large volume per atom in our tests, it missed measured formation enthalpies by 0.06 eV per atom and volumes by 1.7% on average. Its competing phases and elements may have used any of our builds. Put on one zero, their energies agreed within 0.13 meV per atom in nine of ten, but about one magnetic run in fifty ended in another state."}}, "run_times": {"relaxation_and_ground_state": ["The learned potential PET-MAD, first guess at the structure, which DFT may not use (7 atoms): 12 s on 4 vCPUs (AMD EPYC).", "r²SCAN+rVV10 single point, 2 runs (7 atoms): 8 s (200 k-points, light settings) and 13 s (48 k-points, spin-polarised) on 4 vCPUs (AMD EPYC).", "r²SCAN+rVV10 single point, 3 runs (7 atoms): from 7 s to 8 s (both of those: 200 k-points, spin-polarised, light settings) on 16 vCPUs (AMD EPYC), summing to 22 s.", "r²SCAN+rVV10 relaxation (7 atoms, 200 k-points, 5 steps): 9 s on 16 vCPUs (AMD EPYC).", "r²SCAN+rVV10 single point with band energies (7 atoms, 270 k-points, bands at 282 k-points): 9 s on 16 vCPUs (AMD EPYC).", "r²SCAN+rVV10 single point with density of states (7 atoms, 96 k-points, 768-point k-mesh for the density of states): 10 s on 16 vCPUs (AMD EPYC).", "r²SCAN+rVV10+SOC single point with density of states (7 atoms, 96 k-points, 768-point k-mesh for the density of states): 27 s on 16 vCPUs (AMD EPYC).", "Together these used 23 vCPU-minutes."]}}